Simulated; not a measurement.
{"subject": "InGaZnO₄ with Si on 4% of the Ga sites (4.9×10²⁰ cm⁻³)", "series": ["Dopants on 4% of the Ga sites of InGaZnO₄ (4.9×10²⁰ cm⁻³)", "Si on Ga in InGaZnO₄"], "host": {"name": "InGaZnO₄", "space_group": "R3m", "conventional_vectors_ang": {"a": [-1.655, 2.867, 0.0], "b": [3.311, 0.0, 0.0], "c": [0.0, 0.0, -25.765]}, "about": "Its lattice was relaxed beforehand in our DFT code, with r²SCAN. It's a crystal with its Ga and Zn in separate layers. Real IGZO has those mixed, and in transistors is mostly amorphous.", "conduction_edge_at": "Γ", "valence_edge_at": "0.33 of the way from Γ to Z"}, "cell": {"about": "One neutral dopant in a periodic cell with the undoped lattice, so the dopants form an ordered array, all of them substitutional, with no pairs, clusters or compensating defects. It doesn't show whether so much can be dissolved, or how much of it would be active in a real sample. In particular, one neutral dopant can't form a negative DX centre by taking another's electron.", "formula": "Zn25In25Ga24O100Si", "nearest_dopants_apart_ang": 12.8, "vectors_ang": [[0.0, -9.557, -8.588], [8.277, -4.779, 8.588], [-8.277, -4.779, 8.588]]}, "structure": {"method": "r²SCAN in VASP 6.6.1 (our patched build), on a k-mesh of 3×3×3, through Γ, with our own optimiser. PBEsol first relaxed 6 starts with no symmetry in a cell of 63 atoms: the dopant on its site, with its neighbours moved out or in, with a bond broken in either of two ways, and shaken. r²SCAN then relaxed the lowest few there, each with the symmetry that it nearly had, and the best once more with no symmetry and a bond stretched. The lowest, and up to three others that might be lower at this concentration, were then relaxed in this cell. A form with less symmetry is taken only if it's lower by about 0.03 eV. In r²SCAN, a dopant whose valence differs from the replaced atom's began with a moment, and unless one is given lost it, or was lower without it. A hybrid's own relaxation, which wasn't run, might trap a carrier that this leaves free.", "site": "Ga site, beside 5 O", "point_group": "3m", "keeps_the_site's_symmetry": true, "dopant's_move_ang": 0.03, "bonds_ang": ["O 1.713", "O 1.713", "O 1.713", "O 1.802", "O 1.835"], "the_replaced_atom's_bonds_ang": ["O 1.911", "O 1.911", "O 1.911", "O 1.954", "O 1.971"], "atoms_near_the_dopant_ang": ["Si 0.000 0.000 0.000", "O -1.483 0.856 -0.020", "O 1.483 0.856 -0.020", "O 0.000 -1.713 -0.020", "O 0.000 0.000 1.802", "O 0.000 0.000 -1.835", "Zn -1.633 0.943 -2.580", "Zn 1.633 0.943 -2.580", "Zn 0.000 -1.885 -2.580", "Ga 3.291 -0.015 -0.024", "Ga -3.291 -0.015 -0.024", "Ga -1.659 -2.843 -0.024", "Ga 1.658 -2.843 -0.024", "Ga 1.633 2.858 -0.024", "Ga -1.633 2.858 -0.024", "In -1.655 0.956 2.999", "In 1.655 0.956 2.999", "In 0.000 -1.911 2.999", "O 3.288 0.012 1.909", "O -3.288 0.012 1.909", "O -1.633 -2.854 1.908", "O 1.634 -2.854 1.908", "O 1.655 2.842 1.908", "O -1.655 2.842 1.908", "O 3.275 0.016 -1.974", "O -3.275 0.016 -1.974", "O -1.624 -2.844 -1.974", "O 1.624 -2.844 -1.974", "O 1.651 2.828 -1.974", "O -1.651 2.828 -1.974", "O 3.318 -1.916 -0.044", "O 0.000 3.831 -0.044", "O -3.318 -1.916 -0.044"]}, "lattice_strain": {"method": "r²SCAN in VASP 6.6.1 (our patched build): the doped cell's stress, less the undoped cell's and corrected for the plane waves' cutoff and the forces left on its atoms, over the host's stiffness. This is the strain that would free the cell, to first order, averaged over the dopant's orientations. It includes the free carriers' own effect. The bands below are at the undoped lattice, and the gap's further change is the undoped host's under this strain, in r²SCAN.", "known_error": "Against measured lattices, for 17 dopants in Si, Ge, diamond, GaAs, GaSb and two oxides, the median error in the strain over the dopants' density was 0.25 Å³, or 9%, with every sign right, which passed our check. In those oxides, Nb's in SrTiO₃ was 1% too large, and Sn's in In₂O₃ 37% too small. It has no layered host.", "mean_linear_strain_percent": -0.024, "by_axis_percent": {"across c": 0.004, "along c": -0.08}, "linear_strain_over_the_dopants'_density_ang3": -0.49, "gap's_further_change_eV": 0.004}, "bands": {"method": "Each method is a self-consistent run in VASP 6.6.1 (our patched build) on the structure above, with a Gaussian smearing of 0.08 eV and no spin–orbit coupling. Our own script unfolds its orbitals by projecting them on the host's Bloch states. A doped cell's band edge is where most of the weight of the host's edge state has gone, so the dopant's own states may lie in the gap beyond it. Where the dopant splits degenerate states, an edge or valley is the mean of those that fold onto one k-point of the cell. Changes are from the same cell with no dopant, and an edge's own shift is against the mean potential at the cores of the host's atoms beyond the dopant's neighbours. A share on an atom is that of the weight within all the atoms' spheres. Carriers count as free where over half of their orbital (or 35%, if that gives a whole number of them) lies on the host's few states nearest the edge, or nearly all on its nearest dozen, and the edge itself holds some. Two filled orbitals that share one such state evenly count as one. The plane waves reach 430 eV, with the PAW files Ga_d_GW, In_d_GW, O_GW, Si_GW and Zn_GW. The undoped host's Fermi surface for that many carriers comes from fine k-meshes of its primitive cell, in the same method, at 0 K, and gives the rigid bands' values. The unfolded band's shift and slope at one pair of k-points then give the values with the dopant, and those with the same carriers in a uniform background in its place. Those points lie away from the array's Bragg planes, on HSE06's surface for the nearest of 0.5, 1, 2 or 3 carriers in the cell. An ordered array also slows an orbital just by mixing in the host's states that it folds nearby, as a random alloy wouldn't. So the slope is divided by that which the same mixture of up to 14 of the nearest would have in the rigid bands. The Fermi level and the edges keep the array's repulsion between those states, except among nearly level ones, whose mean is taken. The optical mass is ne²/ε₀ωp², with ωp unscreened, so a measured plasma edge lies lower by about √ε∞. It has no enhancement by phonons. None of these functionals has the carriers' dynamical screening, which narrows a real doped crystal's gap, and only the hybrid has part of their exchange. The absorption edge is the lowest vertical transition that the carriers don't block, whether or not it's allowed, with no excitons or band tails. The band that holds no carriers is taken to shift as its edge does. The array folds host states near the conduction edge onto each other, and the dopant's self-consistent potential mixes them. The scattering potential is the root-mean-square matrix element between those that first become nearly level, about 0.80 eV from the edge and 0.50 Å⁻¹ apart, times the cell's volume. Where a second band is nearly level at the same wavevector, the mean includes the element with it too, which may be zero by symmetry. In the Born approximation the rate of scattering between them goes as its square. It isn't a mobility, and says nothing of scattering between other states. It's left out where the dopant mixes them strongly with further levels.", "known_error": "The masses missed our check against measured plasma energies: for 10 pairs of host and dopant, HSE06's median error was 32%, and the meta-GGAs' 19 to 34%. In HSE06, Mo in In₂O₃ got no mass, and counts as a miss. P in Ge was within 1%, Sn in In₂O₃ about 10% too light, C in GaAs 45% too heavy, and Nb in SrTiO₃ 65% too light. Two labs' masses for Al in ZnO themselves differ by a factor of 1.8. The rise of the absorption edge, or of the Fermi level over the valence edge, missed our check: for 10 donors in oxides and GaN, HSE06's was always above the measured one, by a median of 0.24 eV, or 82%, and the meta-GGAs' by 0.23 to 0.29 eV. It had the right order in 39 of the 41 pairs of one lab's samples that differ by over 0.05 eV. The gap's narrowing by carriers missed our check: for Si in β-Ga₂O₃ and Zn in GaAs, HSE06 gave only about 12% of that inferred from measurements, and the meta-GGAs about 5%. In our tests on F in ZnO and Al in Si, a cutoff of 620 eV with finer grids moved the meta-GGAs' change of gap, Fermi level and mass by at most 1%. For Al in 54 atoms of Si, a finer k-mesh moved HSE06's by 3%, 1% and under 1%. The array's shape matters. For 147 dopants in two shapes of cell, scaled to one concentration, r²SCAN's change of gap differed by a median of 0.012 eV (28% of it), and for one in ten by over 0.04 eV, or more than its own size. Between two shapes of cell, for 120 donors and acceptors in r²SCAN, the dopant's effect on the Fermi level differed by a median of 0.006 eV (2% of its depth), and for one in ten by over 0.04 eV (9%). Its effect on the mass differed by under 4% of the mass for nine in ten.", "r²SCAN, a meta-GGA": {"k_mesh": "3×3×3, through Γ", "spin": "It was run without spin.", "outcome": "Each dopant gives 1 free electron to the host's conduction band, or 4.9×10²⁰ cm⁻³.", "undoped_gap_eV": 1.749, "gap_change_eV": -0.009, "conduction_edge": {"shift_eV": -0.028, "weight_kept_percent": 100, "on_the_dopant_percent": 0.5}, "valence_edge": {"shift_eV": -0.019, "weight_kept_percent": 96, "on_the_dopant_percent": 0.0}, "free_electrons": {"with_the_dopant": {"fermi_level_above_the_conduction_edge_eV": 0.788, "fermi_level_above_the_valence_edge_eV": 2.527, "absorption_edge's_rise_eV": 0.781, "optical_mass_in_electron_masses": 0.354, "unscreened_plasma_energy_eV": 1.38}, "undoped_in_a_uniform_background": {"gap_change_eV": -0.001, "fermi_level_above_the_conduction_edge_eV": 0.789, "absorption_edge's_rise_eV": 0.791, "optical_mass_in_electron_masses": 0.353, "unscreened_plasma_energy_eV": 1.38}, "undoped_with_rigid_bands": {"fermi_level_above_the_conduction_edge_eV": 0.788, "absorption_edge's_rise_eV": 0.79, "optical_mass_in_electron_masses": 0.354, "optical_mass_by_axis": {"across c": 0.354, "along c": 0.354}, "unscreened_plasma_energy_eV": 1.38, "states_at_the_fermi_level_per_eV_cm3": 1.1e+21}}, "band_at_the_fermi_surface": {"slope_over_the_undoped_band's": 1.0, "with_only_the_seven_nearest_put_down_to_the_array": 1.0, "with_the_array's_own_slowing": 1.0, "weight_kept_percent": 99, "on_the_dopant_percent": 0.4, "on_the_replaced_atom_when_undoped_percent": 0.6}, "scattering_potential_for_electrons_eV_ang3": 24.0}, "TASK, a meta-GGA made for band gaps": {"k_mesh": "3×3×3, through Γ", "spin": "It was run without spin.", "outcome": "Each dopant gives 1 free electron to the host's conduction band, or 4.9×10²⁰ cm⁻³.", "undoped_gap_eV": 2.669, "gap_change_eV": -0.022, "conduction_edge": {"shift_eV": -0.046, "weight_kept_percent": 100, "on_the_dopant_percent": 0.5}, "valence_edge": {"shift_eV": -0.024, "weight_kept_percent": 96, "on_the_dopant_percent": 0.0}, "free_electrons": {"with_the_dopant": {"fermi_level_above_the_conduction_edge_eV": 0.716, "fermi_level_above_the_valence_edge_eV": 3.363, "absorption_edge's_rise_eV": 0.696, "optical_mass_in_electron_masses": 0.368, "unscreened_plasma_energy_eV": 1.36}, "undoped_in_a_uniform_background": {"gap_change_eV": -0.011, "fermi_level_above_the_conduction_edge_eV": 0.718, "absorption_edge's_rise_eV": 0.709, "optical_mass_in_electron_masses": 0.367, "unscreened_plasma_energy_eV": 1.36}, "undoped_with_rigid_bands": {"fermi_level_above_the_conduction_edge_eV": 0.714, "absorption_edge's_rise_eV": 0.716, "optical_mass_in_electron_masses": 0.369, "optical_mass_by_axis": {"across c": 0.366, "along c": 0.375}, "unscreened_plasma_energy_eV": 1.35, "states_at_the_fermi_level_per_eV_cm3": 1.2e+21}}, "band_at_the_fermi_surface": {"slope_over_the_undoped_band's": 1.0, "with_only_the_seven_nearest_put_down_to_the_array": 1.0, "with_the_array's_own_slowing": 1.0, "weight_kept_percent": 99, "on_the_dopant_percent": 0.4, "on_the_replaced_atom_when_undoped_percent": 0.8}, "scattering_potential_for_electrons_eV_ang3": 31.0}, "LAK, a meta-GGA made for gaps and bonding": {"k_mesh": "3×3×3, through Γ", "spin": "It was run without spin.", "outcome": "Each dopant gives 1 free electron to the host's conduction band, or 4.9×10²⁰ cm⁻³.", "undoped_gap_eV": 1.98, "gap_change_eV": -0.006, "conduction_edge": {"shift_eV": -0.025, "weight_kept_percent": 100, "on_the_dopant_percent": 0.5}, "valence_edge": {"shift_eV": -0.02, "weight_kept_percent": 96, "on_the_dopant_percent": 0.0}, "free_electrons": {"with_the_dopant": {"fermi_level_above_the_conduction_edge_eV": 0.762, "fermi_level_above_the_valence_edge_eV": 2.736, "absorption_edge's_rise_eV": 0.758, "optical_mass_in_electron_masses": 0.359, "unscreened_plasma_energy_eV": 1.37}, "undoped_in_a_uniform_background": {"gap_change_eV": 0.006, "fermi_level_above_the_conduction_edge_eV": 0.763, "absorption_edge's_rise_eV": 0.771, "optical_mass_in_electron_masses": 0.358, "unscreened_plasma_energy_eV": 1.37}, "undoped_with_rigid_bands": {"fermi_level_above_the_conduction_edge_eV": 0.762, "absorption_edge's_rise_eV": 0.764, "optical_mass_in_electron_masses": 0.359, "optical_mass_by_axis": {"across c": 0.357, "along c": 0.361}, "unscreened_plasma_energy_eV": 1.37, "states_at_the_fermi_level_per_eV_cm3": 1.2e+21}}, "band_at_the_fermi_surface": {"slope_over_the_undoped_band's": 1.0, "with_only_the_seven_nearest_put_down_to_the_array": 1.0, "with_the_array's_own_slowing": 1.0, "weight_kept_percent": 99, "on_the_dopant_percent": 0.4, "on_the_replaced_atom_when_undoped_percent": 0.7}, "scattering_potential_for_electrons_eV_ang3": 28.0}, "no_result": {"HSE06": "It wasn't run in this cell."}, "agreement": "The methods agree on the number of free carriers. At the undoped lattice the gap changes by no more than 0.01 eV in r²SCAN and LAK, and narrows in TASK. Against the rigid bands', the optical mass changes by no more than 8% in r²SCAN, TASK and LAK."}, "run_times": ["PBEsol relaxation of a doped cell in VASP, 6 runs (63 atoms): 286 to 1,143 s each on 8 vCPUs (AMD EPYC).", "r²SCAN relaxation of a doped cell in VASP, 7 runs (63 to 175 atoms): 666 to 12,006 s each on 32 vCPUs (AMD EPYC, Intel Xeon).", "r²SCAN bands of the doped cell in VASP (175 atoms): 4,149 s on 32 vCPUs (AMD EPYC).", "r²SCAN bands of the undoped cell in VASP (175 atoms): 2,347 s on 32 vCPUs (AMD EPYC).", "r²SCAN bands of the undoped cell with carriers in a uniform background in VASP (175 atoms): 4,016 s on 32 vCPUs (Intel Xeon).", "TASK bands of the doped cell in VASP (175 atoms): 40,194 s on 32 vCPUs (AMD EPYC).", "TASK bands of the undoped cell in VASP (175 atoms): 14,621 s on 32 vCPUs (AMD EPYC).", "TASK bands of the undoped cell with carriers in a uniform background in VASP (175 atoms): 7,512 s on 32 vCPUs (AMD EPYC).", "LAK bands of the doped cell in VASP (175 atoms): 5,192 s on 32 vCPUs (AMD EPYC).", "LAK bands of the undoped cell in VASP (175 atoms): 4,769 s on 32 vCPUs (AMD EPYC).", "LAK bands of the undoped cell with carriers in a uniform background in VASP (175 atoms): 3,983 s on 32 vCPUs (AMD EPYC).", "r²SCAN stress of the doped cell in VASP (175 atoms): 6,645 s on 32 vCPUs (Intel Xeon).", "r²SCAN stress of the undoped cell in VASP (175 atoms): 6,287 s on 32 vCPUs (AMD EPYC)."]}